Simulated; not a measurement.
{"formula": "Ni2AuAl2", "space_group": "P4/mbm", "property": "optical response and colour of a metal", "method": {"name": "r²SCAN", "program": "dft", "known_error": "In our tests on 21 metals, its reflectance near 633 nm missed the measured one by 4 percentage points in the median, but by 19 to 28 in copper, TiN and AuAl₂, and in an earlier test by 38 in VN."}, "notes": ["The spectrum is that of independent particles, without local fields or spin–orbit coupling. The free electrons' damping isn't calculated, but taken as 0.1 eV. The transitions between bands are smeared by 0.1 eV, and their lifetimes, which would smooth peaks and dips, are left out.", "A reflectance is a flat surface's at normal incidence, and the colour is that of its mirror reflection in daylight. They and ε are means over polarisations. The film is free-standing and has that mean ε, and the sunlight is AM1.5G. The sphere is far smaller than the wavelength, and a value for a range is a mean over photon energy.", "r²SCAN puts the filled d bands of Au too high, so any transitions from them begin too low, in a true metal by some tenths of an eV.", "The lowest plasmon is taken as the first energy at which ε₁ rises through zero with an ε₂ under 2, or under 5 if that zero is sharp. The strongest peak of energy loss can lie far higher. Over 8 eV ε₁ often grazes zero, so the plasmon can be many eV wide, and another zero could have counted. Its energy hasn't been tested against measurement."], "structure": {"cell": {"a": 6.896, "c": 2.75}, "sites": [["Ni", "4g", 0.1319, 0.6319, 0], ["Au", "2a", 0, 0, 0], ["Al", "4h", 0.3375, 0.8375, 0.5]], "relaxed_in": "r²SCAN", "starting_structure": "a calculated one from the Alexandria database"}, "values": {"unscreened_plasma_energy_of_free_electrons_eV": 5.16, "least_unscreened_plasma_energy_over_polarisations_eV": 4.98, "polarisation_of_plasmon_and_onset": "none, as they are those of the mean ε", "lowest_plasmon_eV": 17.14, "interband_onset_eV": null, "reflectance_percent": {"450 nm": 55, "550 nm": 55, "633 nm": 55, "650 nm": 53}, "permittivity_at_633_nm": {"ε1": 5.6, "ε2": 26}, "interband_ε2": {"0.5 eV": 38, "0.75 eV": 26, "1 eV": 18, "1.25 eV": 13, "1.5 eV": 13, "2 eV": 25, "3 eV": 14, "5 eV": 9.2}, "colour_CIELAB": {"L*": 79, "a*": -1, "b*": 0, "C*": 1}, "sunlight_absorbed_by_an_opaque_piece_percent": 42, "daylight_through_a_10_nm_film_percent": 19, "width_of_hyperbolic_range_eV": 0.0, "absorption_of_a_small_sphere_in_water_um2_per_um3": {"400 to 700 nm": 13, "700 to 1350 nm": 7.3}, "mean_interband_ε2_from_800_to_2500_nm": 20}, "ground_state": {"method": "r²SCAN", "program": "dft", "energy_above_hull_meV_per_atom": 74, "magnetic_order": "none"}, "notes_on_the_results": {"notes": ["The free electrons' plasma energy is 5.16 eV (5.0 across c and 5.5 along c). The mean ε₁ first rises through zero at 1.40 eV, but with an ε₂ of 14 that is too damped to count as a plasmon. The lowest zero that is sharp, or has little loss, is the plasmon at 17.14 eV.", "Up to 8 eV, the mean ε₂ of the transitions between bands has a local peak of 25 at 2.0 eV. It is already over 1 at 0.3 eV, the lowest energy that is looked at, so no onset is given. A clear window, in which it stays under 1 just above the plasmon, is looked for only where the plasmon lies under 5 eV.", "At 633 nm, depending on the polarisation, it reflects 53% across c and 59% along c, a contrast of 6 points.", "Between 0.5 and 5 eV, a small sphere of it in water absorbs with its most prominent peak at 1.34 eV, where its cross-section for each volume is 10 μm² per μm³ and ε is −1.5 + 10i for the polarisation that absorbs most. By 5 eV that cross-section has risen further, to 53. The sphere's plasmon needs ε₁ near −3.5 and a small ε₂.", "From 2.00 eV to 2.32 eV, ε₁ is negative for one polarisation and positive for another, and that is the widest of several such stretches. But to count as hyperbolic it has to be larger in size than ε₂ in both, and no such range is 0.05 eV wide. Within that stretch it comes nearest at 2.12 eV, where ε is 4.4 + 24i across c and −2.5 + 22i along c."]}, "run_times": {"this_property": ["r²SCAN single point with independent-particle optics (10 atoms, 450 k-points, 225-point k-mesh for the optics, 124 bands, k·p interpolation between the k-points): 94 s on 4 vCPUs (AMD EPYC)."]}}